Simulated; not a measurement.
{"material": "amorphous Ta₆₇Ti₁₃Ge₁₂Hf₈ oxide", "nominal_atomic_percent": {"Ge": 3.6, "Hf": 2.4, "O": 70.01, "Ta": 20.09, "Ti": 3.9}, "how_its_cells_were_made": "The learned potential PET-MAD-S 1.6 cooled 6 melts of about 100 atoms (starting temperature 4100 to 4500 K) at 91 to 99 K/ps, with its pressure corrected to DFT's, to 45% of their starting temperature, and then to 300 K in a few ps. VASP, in r²SCAN+rVV10 without spin, then relaxed each glass's atoms and volume at 0 K. Springs kept the hot anions from pairing. So fast a quench leaves more disorder than a real glass has, and the composition may really crystallise or unmix.", "cell": "Number 5 of 6. One cell's values scatter about the glass's.", "atoms_in_the_cell": {"Ge": 4, "Hf": 2, "O": 70, "Ta": 20, "Ti": 4}, "structure": {"method": "A learned potential's quench, last relaxed in r²SCAN+rVV10 by our DFT code.", "cubic_cell_side_angstrom": 11.077, "positions_angstrom": {"Ge": [[10.75, 6.13, 8.07], [3.84, 0.43, 6.52], [7.11, 9.91, 2.76], [9.95, 11.05, 2.63]], "Hf": [[6.94, 5.85, 10.36], [10.32, 5.49, 4.59]], "O": [[4.57, 10.21, 5.54], [9.6, 5.96, 6.69], [8.52, 10.44, 1.87], [7.15, 8.2, 2.85], [11.0, 10.99, 7.89], [5.49, 6.39, 4.23], [1.53, 1.29, 10.33], [3.17, 0.02, 0.76], [1.48, 9.0, 1.21], [1.04, 9.38, 5.88], [7.71, 1.04, 9.69], [1.24, 6.24, 7.31], [4.09, 8.52, 0.76], [8.93, 5.21, 0.09], [8.72, 9.9, 8.86], [7.07, 3.71, 10.33], [2.8, 3.35, 11.06], [8.5, 6.18, 4.06], [6.8, 9.84, 10.9], [10.59, 9.72, 3.57], [10.81, 8.33, 8.22], [10.01, 1.68, 6.66], [7.05, 1.63, 2.04], [5.23, 3.14, 1.22], [5.6, 10.32, 2.03], [10.72, 6.6, 9.78], [6.58, 9.14, 7.33], [6.68, 6.25, 1.15], [4.88, 9.51, 9.38], [10.62, 5.25, 2.57], [4.78, 3.87, 4.31], [5.04, 5.03, 9.92], [9.48, 1.25, 3.77], [10.52, 10.08, 10.71], [2.52, 7.7, 3.34], [8.96, 3.74, 5.35], [5.36, 0.76, 7.3], [1.76, 9.71, 9.67], [2.3, 0.19, 7.33], [3.39, 4.54, 6.4], [3.82, 5.92, 1.19], [6.02, 7.34, 9.24], [0.18, 0.45, 1.63], [8.36, 2.94, 8.06], [0.67, 4.32, 5.47], [4.71, 6.75, 6.9], [0.19, 7.2, 4.49], [8.17, 7.74, 10.05], [2.11, 2.17, 2.22], [5.19, 1.05, 10.95], [7.94, 0.57, 6.73], [7.22, 10.35, 4.47], [4.34, 1.5, 2.88], [6.81, 1.99, 4.75], [1.48, 6.23, 0.6], [2.29, 10.43, 3.6], [6.55, 4.65, 6.51], [2.16, 4.5, 9.08], [0.92, 1.33, 4.9], [2.98, 8.79, 7.49], [3.47, 1.68, 5.36], [10.12, 7.62, 0.79], [8.24, 5.32, 8.79], [10.29, 1.99, 9.38], [10.64, 4.33, 8.52], [8.86, 2.47, 0.34], [3.18, 6.93, 9.59], [11.06, 3.95, 10.96], [7.0, 4.32, 2.95], [1.39, 2.65, 7.69]], "Ta": [[9.91, 8.42, 10.06], [1.24, 9.49, 7.86], [1.2, 10.66, 0.22], [6.98, 2.06, 0.2], [6.37, 10.53, 6.17], [6.97, 6.34, 3.04], [9.13, 3.67, 9.91], [10.65, 5.8, 0.8], [1.05, 8.83, 4.14], [4.94, 10.14, 0.23], [2.69, 7.51, 1.51], [5.94, 2.83, 3.2], [1.07, 3.01, 9.69], [4.29, 7.8, 8.4], [5.0, 5.23, 5.67], [9.08, 0.76, 8.41], [3.68, 1.96, 1.06], [3.38, 5.22, 10.56], [2.48, 1.16, 3.79], [8.64, 1.91, 5.27]], "Ti": [[6.97, 9.05, 9.29], [1.7, 4.49, 6.93], [8.28, 4.53, 7.14], [0.73, 1.27, 6.7]]}}, "density": {"method": "The volume that VASP's r²SCAN+rVV10 gave after the learned potential's quench.", "known_error": "It was 4% from the measured density (root mean square) in 45 oxide glasses and dense films.", "g_per_cm3": 6.82}, "thermal_conductivity": {"method": "Calculated by the harmonic theory of Allen and Feldman, in r²SCAN+rVV10 without spin, by our plane-wave PAW DFT code. That relaxed the cell's atoms again at its volume, to 0.003 eV/Å, and found its force constants by perturbation theory, at 500 eV and Γ. They were interpolated to 4×4×4 wavevectors, with the long-ranged forces of the Born charges. A mode's diffusivity sums its couplings to the others by the heat flux, and we gave that sum's delta function a Gaussian's standard deviation of 1.1 meV, which is four spacings of the lower half of the modes. The modes have Bose–Einstein statistics, and the structure is frozen at every temperature. Anharmonicity, the long free paths of sound waves, any electrons' heat and a film's interfaces are left out.", "known_error": "It usually reads low, and it failed its check on films. For about 55 bulk oxide glasses at room temperature, it gave a median 0.8 of the measured value, and 0.65 to 1.1 for eight in ten. About a quarter of those were measured as diffusivities, which we multiplied by our own heat capacities. For 19 oxide and nitride films the median was 0.8 too, but that range was 0.5 to 1.6, and it predicted the changes between one laboratory's films no better than assuming none. In–Zn and In–Ga–Zn oxides read 0.45 to 0.75, and no oxide of Hf or Zr could be checked. Other temperatures are nearly unchecked, and the cold values can be much lower still, as Si₃N₄'s was at 100 K.", "at_300_k_w_per_m_k": 0.678, "along_x_y_and_z_at_300_k_w_per_m_k": [0.704, 0.676, 0.654], "by_temperature_w_per_m_k": {"100 K": 0.349, "150 K": 0.473, "200 K": 0.562, "250 K": 0.629, "300 K": 0.678, "400 K": 0.743, "500 K": 0.781, "600 K": 0.805}}, "dielectric_response": {"method": "Perturbation theory in r²SCAN+rVV10 by our DFT code, on a shifted 2×2×2 mesh, with the ions' part from the harmonic modes at Γ. One soft mode can dominate that part in a cell.", "known_error": "These weren't themselves checked against measurements. In 356 oxide cells both constants were a median 2% above those of a method in VASP, whose static constant erred by about 25% against measured oxides. That one was 1.6 to 1.8 times too high for five of nine films with much La or Zr, and only 0.4 to 0.6 of the four highest measured constants, those of Nb₂O₅, SrTa₂O₆, LaLuO₃ and a bismuth borate.", "electronic_dielectric_constant": 4.22, "static_dielectric_constant": 18.5, "mean_born_charges_e": {"Ge": 3.9, "Hf": 5.89, "O": -2.41, "Ta": 6.1, "Ti": 4.78}}, "run_times": ["r²SCAN+rVV10 relaxation, perturbation theory with a field and Allen–Feldman sums in our DFT code (100 atoms): 642 s on 16 vCPUs (AMD EPYC)."]}